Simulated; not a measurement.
{"formula": "Zr4Ru3Rh", "space_group": "Pmmm", "property": "Mössbauer parameters", "of": {"nucleus": "99Ru"}, "method": {"name": "r²SCAN", "program": "dft", "known_error": "In our tests its isomer shifts missed 11 measured ones by 0.06 mm/s on average, of a range of 1.9."}, "notes": ["The parameters are for atoms at rest. Velocities are for the γ ray of 89.4 keV. The coupling is eQVzz, for the excited level's tabulated quadrupole moment Q of +231 mb (Stone, IAEA, INDC(NDS)-0833, 2021). A site's number counts its element's sites in the structure's order.", "The isomer shift is against Ru metal, from the density at the nucleus by a straight line that is fitted to the measured shifts of 11 sites. Four of those are complex ions, which we calculated in salts of our own choice. We haven't compared this nucleus's calculated couplings with measured ones."], "values": {"sites": {"Ru1": {"isomer_shift_mm_per_s": -0.05, "quadrupole_coupling_mm_per_s": 0.08, "Vzz_1e21_V_per_m2": 1.0, "asymmetry": 0.73, "Vzz_axis": "along a"}, "Ru2": {"isomer_shift_mm_per_s": -0.05, "quadrupole_coupling_mm_per_s": -0.06, "Vzz_1e21_V_per_m2": -0.82, "asymmetry": 0.18, "Vzz_axis": "along a"}}, "mean_isomer_shift_mm_per_s": -0.05}, "structure": {"cell": {"a": 3.277, "b": 4.609, "c": 9.214}, "sites": [["Zr", "1a", 0, 0, 0], ["Zr", "1c", 0, 0, 0.5], ["Zr", "2r", 0, 0.5, 0.2474], ["Ru", "1f", 0.5, 0.5, 0], ["Ru", "2s", 0.5, 0, 0.2511], ["Rh", "1h", 0.5, 0.5, 0.5]], "relaxed_in": "r²SCAN", "starting_structure": "a calculated one from the Alexandria database"}, "ground_state": {"method": "r²SCAN", "program": "dft", "energy_above_hull_meV_per_atom": 25, "magnetic_order": "none"}, "notes_on_the_results": {"notes": ["By Löwdin's projections, Ru1's d orbitals hold 7.44 electrons, and dxy + dx²−y² − (dxz + dyz)/2 − dz² is +0.03, with z along the axis of Vzz; Ru2's d orbitals hold 7.44 electrons, and dxy + dx²−y² − (dxz + dyz)/2 − dz² is +0.01, with z along the axis of Vzz. These counts move charge from anions to cations, so they compare only between sites with like neighbours, and to about 0.03 electron. A positive imbalance makes Vzz more positive, but uneven p orbitals, which aren't counted, often outweigh it."]}, "run_times": {"this_property": ["r²SCAN single point with electric field gradients, 2 runs (8 atoms): 12 s (1,300 k-points) and 22 s (2,808 k-points) on 16 vCPUs (AMD EPYC).", "r²SCAN single point (8 atoms, 616 k-points): 29 s on 4 vCPUs (AMD EPYC).", "Together these used 11 vCPU-minutes."]}}